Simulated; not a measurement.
{"step": "SiH3Cl* → SiH3* + Cl*", "covered_by": "Cl*, 11 in the cell, or 9.9 a nm²", "face": "CoSi₂(111)", "about": "Part of a network of reactions for the thermal atomic layer deposition of CoSi2 on itself. The slab was cut from the crystal at rev-vdW-DF2's lattice (a = 5.349 Å), and is 10.7 Å thick, with its lowest 50% of atoms held and Si outermost. In rev-vdW-DF2 it had the lowest surface energy of 18 endings of 9 low-index faces that aren't polar, each in its smallest cell, at chemical potentials midway between those of the film's equilibria with its two neighbouring solids. In rev-vdW-DF2's tests of this slab with Cl, CO and an adatom, a finer k-mesh than the energies' moved an energy of adsorption by up to 0.02 eV (1.6%), a wider cell (where the site was the same) by 0.01 eV (1.2%), and more held layers by 0.09 eV (7.5%), where the percentages are of those energies' mean size.", "method": "Plane-wave PAW DFT in our DFT code. rev-vdW-DF2 made the structures and vibrations, from starts that learned potentials proposed, and r²SCAN+rVV10, optB88-vdW and RPBE are single points on those structures. optB88-vdW is close kin to rev-vdW-DF2, so their agreement shows little. RPBE has no dispersion, so it binds large fragments too weakly, to the slab and to each other. A star marks what is adsorbed. Energies are electronic, with no zero-point energy unless they say so. PET-MAD ran with D3 dispersion. The slab is Co36Si72, with its lowest 54 atoms held, in a cell of 1.12 nm² by 30 Å, with a dipole correction. Its k-mesh is 2×2 shifted for structures and 3×3 shifted for energies, which are extrapolated from a Gaussian smearing of 0.2 eV. Each energy had a search for lower electronic states. rev-vdW-DF2's also tested for a magnet, and the other methods have spin only where it found one. In a bond or a structure the slab's atoms are marked (s) and the layer's (l), and z is from the slab's highest atom under the layer alone. Atoms count as bonded within 1.22 times the sum of their covalent radii plus 0.1 Å, and hollows of different stacking aren't told apart. Wavenumbers are with the slab held still, so by the reduced mass the stretch of a bond to one of its atoms is too low, by up to about half where that atom is much the lighter. The layer is held still too, so the stretch of a heavy atom's bond to one of its light atoms can be several times too low. The layer's copies are spectators, and whatever the equation names is added to them. Every structure has that same count, which stay whole on the slab but are arranged anew, and its energy is taken against the layer alone, as its own search arranged it, which needn't be the lowest way. What is added can squeeze the spectators into the rest of a small cell, which can cost more than on a wide face at this coverage. Only a metal atom that is added, bare or in a complex, may bond to spectators, and not if one of its ligands is their like. Any other bond to one counts as another species, and so as another step. Whether such a layer would form, or last at a process's temperature, isn't tested here. Each reactant and product is at its lowest found, in a cell of its own with the whole layer. But SiH3Cl* was sought by landing the free molecule, so a lower form may lie behind a barrier. A path may pass through such a form, and the values still count from the given one.", "the_layer_alone_in_rev-vdW-DF2": {"copies_by_their_bonds": {"Cl to 1 Si": 9, "Cl to 1 Co and 1 Si": 2}, "it_rebuilds_the_face": "It moves atoms of the slab by up to about 1.5 Å."}, "search": "The learned potential PET-MAD began 36 scans and 80 guesses with the bonds half made, tried tops in 96 further arrangements of the spectators, and refined the lowest. DFT tried 2 of its lowest paths, and a lower one may exist. Moves between sites, of the spectators too, are taken to be faster than the step.", "known_errors": ["Against 15 barriers of small molecules on Ru, Rh, Ir and NiAl, derived from measurements (three are those of functionals that match molecular beams, one of them RPBE), the mean absolute error was 0.41 eV (46% of the mean size) in rev-vdW-DF2, 0.50 (55%) in r²SCAN+rVV10, 0.35 (39%) in optB88-vdW and 0.16 (18%) in RPBE. On average rev-vdW-DF2 put the 7 from the gas 0.56 eV (77%) too low, the 5 splittings on the surface 0.29 eV (31%) too low and the 3 recombinations 0.28 eV (22%) too high. In rev-vdW-DF2, 29 differences between them of over 0.2 eV (0.87 on average) were 58% off, and 86% had the right sign. So rev-vdW-DF2 missed our pass mark (0.2 eV and 25%, with differences under 50% off and 85% right in sign). RPBE met it. Trends between faces are barely tested. No measured case had a halogen, a precursor or a large ligand, or was on Mo or a silicide.", "That check is of clean faces. Among spectators only two values were checked, water's binding among O on Ru and CO's barrier to burning among O on Rh (with 0.44 of a layer, against the measured 0.5), and the mean absolute error was 0.18 eV (20% of the mean size) in rev-vdW-DF2, 0.33 (37%) in r²SCAN+rVV10, 0.18 (21%) in optB88-vdW and 0.27 (30%) in RPBE. These are too few for a pass.", "A lower arrangement may exist. A fragment that is no step's reactant has seldom had such a start.", "Of 161 random states and tops on covered faces, a search twice as long from another seed found one lower by over 0.1 eV for 29 (18%), by 1.12 eV at most, and only a higher one for 25. It found one for 1 of the 2 that had none.", "In 14 random cases with no spin in the narrower cells, VASP's r²SCAN+rVV10 gave the saddles' heights over their two ends within 0.008 eV of this program's on average (1.0% of their mean size), and 0.04 eV at worst."], "outcome": "The top is a saddle that was converged on DFT's forces, with a negative curvature along its mode. DFT relaxations from its two sides gave the structures before and after it. Those could stop at 0.05 eV/Å, so either may be a shelf and no true minimum. It's the highest point of a path of several stages, not all of which DFT followed. The Si–Cl distance is already 3.00 Å in the minimum before this saddle, which is past what counts as a bond. DFT also followed that first stretch, and its top lies 0.17 eV lower in rev-vdW-DF2.", "top_above_the_reactants_eV": {"covered": {"rev-vdW-DF2": 3.56, "r²SCAN+rVV10": 3.31, "optB88-vdW": 4.02, "RPBE": 5.19, "range": "1.88 eV, 47% of their mean size (0.71 eV without RPBE)"}, "clean": {"rev-vdW-DF2": 0.76, "r²SCAN+rVV10": 0.8, "optB88-vdW": 0.83, "RPBE": 1.0}}, "top_above_the_free_molecule_eV": {"covered": {"r²SCAN+rVV10": 3.05, "optB88-vdW": 3.67, "RPBE": 5.32, "signs": "agree"}, "clean": {"rev-vdW-DF2": 0.46, "r²SCAN+rVV10": 0.5, "optB88-vdW": 0.47, "RPBE": 1.14}}, "top_above_the_products_eV": {"covered": {"rev-vdW-DF2": 2.17, "r²SCAN+rVV10": 1.39, "optB88-vdW": 2.77, "RPBE": 2.79, "range": "1.40 eV, 61% of their mean size (1.38 eV without RPBE)"}, "clean": {"rev-vdW-DF2": 1.53, "r²SCAN+rVV10": 1.83, "optB88-vdW": 1.45, "RPBE": 1.46}}, "reaction_energy_eV": {"covered": {"r²SCAN+rVV10": 1.92, "optB88-vdW": 1.25, "RPBE": 2.4, "signs": "agree"}, "clean": {"rev-vdW-DF2": -0.78, "r²SCAN+rVV10": -1.03, "optB88-vdW": -0.62, "RPBE": -0.46}}, "rise_of_the_top_from_the_clean_face_eV": {"r²SCAN+rVV10": 2.54, "optB88-vdW": 3.21, "RPBE": 4.18, "signs": "agree"}, "rates": {"about": "By transition-state theory, at kT/h over the highest in free energy of the top and the two sides, with no tunnelling, diffusion or count of equivalent paths. Where two fragments meet, a constant is per site, and is to be multiplied by both coverages. The adsorbate's atoms vibrate harmonically on a rigid slab, with imaginary modes and those under 50 cm⁻¹ raised to that, which understates the entropy of what is loosely bound. They leave out the layer's own vibrations and the entropy of its arrangements.", "°C": [200, 300, 400], "forward": {"rev-vdW-DF2_zero_point_change_to_the_top_eV": 0.04, "rev-vdW-DF2_prefactor_over_the_top_at_300_°C_per_s": "8.2e+09", "log10_rate_constant_per_s": {"rev-vdW-DF2": [-28.4, -21.8, -17.1], "r²SCAN+rVV10": [-25.7, -19.5, -15.2], "optB88-vdW": [-33.3, -25.8, -20.5], "RPBE": [-45.7, -36.0, -29.2], "range": [20.0, 16.5, 14.0], "range_without_RPBE": [7.6, 6.3, 5.3]}}, "backward": {"rev-vdW-DF2_zero_point_change_to_the_top_eV": 0.03, "rev-vdW-DF2_prefactor_over_the_top_at_300_°C_per_s": "1.1e+12", "log10_rate_constant_per_s": {"rev-vdW-DF2": [-11.3, -7.3, -4.4], "r²SCAN+rVV10": [-3.0, -0.4], "optB88-vdW": [-17.8, -12.6, -9.0], "RPBE": [-18.0, -12.8, -9.1], "range_without_RPBE": [14.8, 12.2, 10.4]}}, "from_the_gas": {"about": "Of an ideal gas that is trapped at every collision, and then either leaves or takes this step, on 15 sites a nm². It assumes a free way to where the path begins, which may be a ready hole in the layer, so the real chance may be orders of magnitude lower.", "collisions_per_site_and_s_at_10_Pa": [9900.0, 9000.0, 8300.0], "log10_chance_per_collision_if_the_way_in_is_free": {"rev-vdW-DF2": [-41.1, -34.8, -30.3], "r²SCAN+rVV10": [-38.3, -32.4, -28.3], "optB88-vdW": [-45.0, -38.0, -33.0], "RPBE": [-62.5, -52.4, -45.3], "range": [24.2, 20.0, 17.0], "range_without_RPBE": [6.7, 5.6, 4.7]}}}, "in_rev-vdW-DF2": {"apart": {"SiH3Cl*": "it lies clear of the slab", "Cl*": "Cl to 1 Si", "SiH3*": "Si to 1 Si"}, "along_the_path": {"before": {"eV_against_the_top_on_the_structures_mesh": -0.63, "parting_Si1–Cl5_Å": 3.0, "bonded": "Si to 1 Co and 1 Si; Cl to 1 Si"}, "top": {"eV_against_the_top_on_the_structures_mesh": 0.0, "parting_Si1–Cl5_Å": 3.08, "bonded": "Si to 1 Co and 1 Si; Cl to 1 Si"}, "after": {"eV_against_the_top_on_the_structures_mesh": -0.12, "parting_Si1–Cl5_Å": 3.21, "bonded": "Si to 1 Co and 1 Si; Cl to 1 Co and 1 Si"}}, "at_the_top": {"bonds_to_the_slab_Å": {"Si1–Co(s)": [2.49], "Si1–Si(s)": [2.77], "Cl5–Si(s)": [2.06]}, "own_bonds_Å": {"Si1–H2": 1.49, "Si1–H3": 1.49, "Si1–H4": 1.48}, "bader_charge_e": -0.54, "bader_charges_e": {"Si1": 2.02, "H2": -0.62, "H3": -0.64, "H4": -0.63, "Cl5": -0.66}, "work_function_eV": {"the_layer_alone": 5.8, "with_it": 5.41}, "wavenumbers_cm-1": "94 162 191 209 230 357 456 539 621 880 926 1008 2158 2174 2221", "to_the_nearest_spectators_Å": ["H3–Cl(l) 2.54", "H3–Cl(l) 2.88", "Cl5–Cl(l) 2.91"]}}, "notes": ["The two faces' tops are bound in unlike ways, so their difference includes a change of path.", "In RPBE the reactant lies above the free molecule at this structure, so barriers and rates from that state mean little there."], "doubts": ["Some of these results are doubtful; see the notes after them."], "notes_on_the_results": {"doubts": ["SiH3Cl*, with the layer, moves an atom of the slab by about 1.48 Å, so it doesn't simply lie on the face as that was cut.", "Cl*, with the layer, moves an atom of the slab by about 1.14 Å, so it doesn't simply lie on the face as that was cut.", "SiH3*, with the layer, moves an atom of the slab by about 1.38 Å, so it doesn't simply lie on the face as that was cut.", "In rev-vdW-DF2 1 of 5 starts of SiH3* didn't stay as they were. The lowest of those moved an atom of the surface by 2.2 Å, 0.64 eV below the given state, which may be short-lived.", "On a rigid slab the saddle has no imaginary mode, so its lowest one is left out of the rates."]}, "run_times": ["a search for a fragment's layers with the learned potential PET-MAD (126 atoms): 2,509 s on 16 vCPUs (AMD EPYC).", "anneals by molecular dynamics, and relaxations with a learned potential, and not DFT (119 atoms): 93 s on one shared H100.", "relaxations with a learned potential, and not DFT (119 atoms): 2 s on one shared H100.", "rev-vdW-DF2 relaxation of a slab in our DFT code, 5 runs (119 atoms): 112 to 169 s each on 16 vCPUs (AMD EPYC, Intel Xeon).", "rev-vdW-DF2 single point on a slab in our DFT code, with a search for lower electronic states, 4 runs (119 to 124 atoms): 31 to 1,109 s each on 16 vCPUs (AMD EPYC, Intel Xeon).", "a search for a fragment's poses with the learned potential PET-MAD (113 atoms): 279 s on 16 vCPUs (AMD EPYC).", "a search for a step's saddles with the learned potential PET-MAD, 2 runs (113 to 124 atoms): 2,504 to 7,367 s each on 16 vCPUs (AMD EPYC, Intel Xeon).", "a search for a fragment's poses among spectators with the learned potential PET-MAD (124 atoms): 1,164 s on 16 vCPUs (AMD EPYC).", "rev-vdW-DF2 search for a saddle and its ends in our DFT code, with the learned potential PET-MAD choosing the steps, 2 runs (124 atoms): 734 to 2,304 s each on 16 vCPUs (AMD EPYC).", "r²SCAN+rVV10 single point on a slab in our DFT code, with a search for lower electronic states, 2 runs (119 to 124 atoms): 200 to 434 s each on 16 vCPUs (AMD EPYC, Intel Xeon).", "optB88-vdW single point on a slab in our DFT code, with a search for lower electronic states, 2 runs (119 to 124 atoms): 130 to 131 s each on 16 vCPUs (AMD EPYC, Intel Xeon).", "RPBE single point on a slab in our DFT code, with a search for lower electronic states, 2 runs (119 to 124 atoms): 49 to 56 s each on 16 vCPUs (AMD EPYC).", "rev-vdW-DF2 force constants of an adsorbate by finite differences in our DFT code (124 atoms): 643 s on 16 vCPUs (AMD EPYC)."]}